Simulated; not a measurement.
{"formula": "KLiAgBr3", "space_group": "P2_1/m", "property": "band gap", "method": {"name": "HSE06, without phonons or spin–orbit coupling, but for the values that name the coupling", "program": "dft", "known_error": "In our tests on 80 compounds of Cu or Ag, HSE06 missed the measured gap by 0.35 eV on average, and was usually too narrow."}, "notes": ["Coordinates of k are in the reciprocal axes of the conventional cell."], "structure": {"cell": {"a": 8.412, "b": 4.16, "c": 9.777, "beta": 108.26}, "sites": [["K", "2e", 0.1962, 0.25, 0.2368], ["Li", "2e", 0.1401, 0.25, 0.6257], ["Ag", "2e", 0.6257, 0.25, 0.0875], ["Br", "2e", 0.1253, 0.25, 0.8818], ["Br", "2e", 0.5188, 0.25, 0.7904], ["Br", "2e", 0.8083, 0.25, 0.4994]], "relaxed_in": "r²SCAN+rVV10", "starting_structure": "a calculated one from the Alexandria database"}, "values": {"band_gap_eV": 3.89, "gap_type": "direct", "valence_top_at": "Γ", "conduction_bottom_at": "Γ", "least_direct_gap_eV": 3.89, "band_gap_with_spin_orbit_eV": 3.87}, "ground_state": {"method": "r²SCAN+rVV10", "program": "dft", "energy_above_hull_meV_per_atom": 28, "band_gap_eV": 3.08, "magnetic_order": "none"}, "notes_on_the_results": {"notes": ["The valence bands are as high at a point near k = (0.23, 0, −0.11), to within 0.01 eV.", "The gap with spin–orbit coupling is HSE06's, less the 0.02 eV that the coupling takes from the gap in r²SCAN on this structure."]}, "run_times": {"this_property": ["HSE06 single point with band energies (12 atoms, 18 k-points, bands at 8 k-points): 22 s on 16 vCPUs (Intel Xeon).", "r²SCAN single point, 2 runs (12 atoms): 7 s (32 k-points) and 21 s (120 k-points) on 4 vCPUs (Intel Xeon).", "r²SCAN single point with band energies (12 atoms, 32 k-points, bands at 88 k-points): 8 s on 16 vCPUs (Intel Xeon).", "r²SCAN single point with band energies (12 atoms, 32 k-points, bands at 15 k-points): 12 s on 4 vCPUs (Intel Xeon).", "r²SCAN+SOC single point with band energies (12 atoms, 32 k-points, with a search for the band edges over many further k-points): 15 s on 16 vCPUs (Intel Xeon).", "Together these used 15 vCPU-minutes.", "Of these, the runs added for a study of the band edges with spin–orbit coupling (methods run: r²SCAN, r²SCAN+SOC) used 8.8 vCPU-minutes.", "A calculation may also rest on runs that weren't added for it."]}}